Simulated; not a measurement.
{"formula": "Ca4InGe", "space_group": "C2/c", "property": "relaxed structure and formation energy", "method": {"name": "r²SCAN", "program": "dft", "known_error": "On alloys and other crystals with few anions or none in our tests, it missed measured formation enthalpies by 0.05 eV per atom and volumes by 1.5% on average. Its competing phases and elements may have used any of our builds. Put on one zero, their energies agreed within 0.13 meV per atom in nine of ten, but about one magnetic run in fifty ended in another state."}, "notes": ["A learned potential took the relaxation's first steps, and DFT finished it. No distortion of lower symmetry was looked for, except any that an order of spins or orbitals brings, so the crystal may be unstable against one.", "The hull is built from a list of measured and predicted phases of these elements, in the same method. Most of those were relaxed by a learned potential and then loosely by DFT, which in a few left the potential's cell as it was.", "The states at the Fermi level are averaged over about 0.1 eV.", "A label such as Ca1 counts that element's sites, in the structure's order.", "The formation energy is relative to fcc Ca, tetragonal In and diamond Ge.", "Our list of phases has no other structure of this formula, so none was compared."], "structure": {"cell": {"a": 9.15, "b": 13.899, "c": 6.262, "beta": 109.23}, "sites": [["Ca", "8f", 0.1138, 0.1708, 0.0539], ["Ca", "8f", 0.208, 0.4279, 0.3656], ["In", "4e", 0, 0.6339, 0.25], ["Ge", "4e", 0, 0.0021, 0.25]], "relaxed_in": "r²SCAN", "before_relaxation": {"source": "a calculated one from the Alexandria database", "space_group": "C2/c", "cell": {"a": 9.281, "b": 14.044, "c": 6.183, "beta": 110.53}, "sites": [["Ca", "8f", 0.1158, 0.1728, 0.0609], ["Ca", "8f", 0.2068, 0.4272, 0.3486], ["In", "4e", 0, 0.6326, 0.25], ["Ge", "4e", 0, 0.0024, 0.25]]}}, "values": {"formation_energy_eV_per_atom": -0.53, "energy_above_hull_meV_per_atom": 65, "cohesive_energy_eV_per_atom": 2.97, "band_gap_eV": 0.0, "states_at_fermi_level_per_eV_per_atom": 0.22, "unenhanced_sommerfeld_coefficient_mJ_per_K2_per_mol_of_atoms": 0.52, "density_g_per_cm3": 3.07, "volume_Å3_per_atom": 31.33, "magnetic_order": "none", "dimensions_of_bonding": 3, "is_polar": false, "nearest_neighbours_Å": {"Ca–Ge": 2.99, "Ca–In": 3.28}, "neighbours": {"Ca1": "2 Ge at 2.99 and 3.03 Å, 2 In at 3.28 and 3.38 Å and 8 Ca at 3.55 to 4.03 Å", "Ca2": "2 Ge at 3.11 and 3.16 Å, 3 In (1 at 3.38, 1 at 3.63 and 1 at 3.79 Å) and 8 Ca at 3.60 to 4.03 Å", "In": "10 Ca at 3.28 to 3.79 Å", "Ge": "8 Ca at 2.99 to 3.16 Å and 2 Ge at 3.13 Å"}, "lowest_mixture_of_other_formulas": [{"formula": "Ca2Ge", "space_group": "Pnma", "share_of_atoms": 0.5, "formation_energy_eV_per_atom": -0.723, "structure_is_from": "the Materials Project"}, {"formula": "Ca2In", "space_group": "Pnma", "share_of_atoms": 0.5, "formation_energy_eV_per_atom": -0.468, "structure_is_from": "the Materials Project"}], "energy_above_that_mixture_meV_per_atom": 65}, "notes_on_the_results": {"notes": ["No moments survive from a start with parallel spins.", "It has no gap, as the valence and conduction bands overlap, by at least 0.38 eV."]}, "run_times": {"relaxation_and_ground_state": ["The learned potential PET-MAD, first guess at the structure, which DFT may not use (12 atoms): 13 s on 4 vCPUs (AMD EPYC).", "r²SCAN single point, 2 runs (12 atoms): 18 s (96 k-points, light settings) and 36 s (24 k-points, spin-polarised) on 4 vCPUs (AMD EPYC).", "r²SCAN single point, 2 runs (12 atoms): 13 s (288 k-points) and 15 s (96 k-points, spin-polarised, light settings) on 16 vCPUs (AMD EPYC).", "r²SCAN relaxation, 2 runs (12 atoms): 18 s (105 k-points, 4 steps) and 54 s (288 k-points, 9 steps) on 16 vCPUs.", "r²SCAN single point with band energies, 3 runs (12 atoms, 135 k-points): from 10 s (bands at 34 k-points) to 18 s (bands at 188 k-points) on 16 vCPUs (AMD EPYC), summing to 39 s.", "Together these used 42 vCPU-minutes."]}}